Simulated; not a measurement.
{"molecule": "Mo(dmae)2", "what": "How bis(2-dimethylaminoethoxo)molybdenum ionises, takes up an electron and breaks into ions, in the gas", "formula": "C8H20MoN2O2", "ligands": {"dmae": "2-dimethylaminoethoxo"}, "about": "Each species is calculated as one molecule in vacuum, in its lowest form found. Molecules are chosen to fill series, and some have never been made.", "series": ["The ions of M(dmae)2, in the gas", "The ions of MoX2, in the gas", "Ions by the loss of dmae from M(dmae)2, in the gas", "Ions by the loss of X from MoX2, in the gas"], "method": {"program": "PySCF 2.15.1, with density fitting. Our own code converges most of its orbitals, by direct minimisation, moves the atoms, and does some of its sums in a faster order.", "structures": "Relaxed in ωB97X-D3(BJ) and def2-TZVP (def2-SVP on C and H past 12 atoms), with core potentials beyond Kr, and with diffuse s and p functions for an anion. Differences of its forces gave the harmonic vibrations. Hirshfeld's charges and spins rest on spherical, spin-restricted Hartree–Fock atoms in their ground configurations, with fractional fillings.", "search": "A neutral's shapes, conformers and spins were searched with the learned potential OrbMol-v2, and then with DFT. Each ion was relaxed in its likely spins, first in def2-SVP, from the neutral's structure, from forms that the potential proposed and, with up to 8 atoms, from stretched and bent ones. It's the lowest form that any start reached, even if its bonds changed. Other isomers weren't searched for, and may lie lower. dmae⁺ was also given a start with a hydrogen moved on to its N. For dmae⁺, a low form with other bonds that the search had passed over was then tried in ωB97M-V. Whatever its spin, such a further form is given only if, with the shared terms, it's over 0.05 eV below the first in ωB97M-V, and below it in another functional too.", "energies": "Differences of single points on those structures, with all electrons and scalar relativity (X2C), in x2c-TZVPPall with diffuse s, p and d functions (on H, x2c-TZVPall with a diffuse s). Each electronic state is the lowest found in ωB97X-D3(BJ), and the other methods start from it. Open shells are unrestricted, and so is a singlet where that was found to lower it. The main method is ωB97M-V, whose VV10 term is added after convergence, and B2GP-PLYP is a double hybrid. Each species has the spin that is lowest in ωB97M-V, unless all three other functionals put another lower. PBE0, and r²SCAN more so, tend to spread a hole or an extra electron too widely, which makes such ions too stable. An anion counts only if it holds its electron, in ωB97M-V and at its own structure, since the energy of one that doesn't depends on the basis.", "shared_terms": "Every method's value includes the same spin–orbit shift, from two-component X2C with Boettger's screening, in a split-valence basis, with 30% exact and 70% non-collinear Slater exchange, whose spin part is scaled where a transition metal's spin would otherwise change. In tests that scaling itself lowered a state by up to 0.14 eV (2% of an ionisation energy), and which states had it isn't recorded. The shift can also miss much of a degenerate level's lowering, which matters most in small radicals of heavy metals. Adiabatic values and thresholds are for 0 K, with the same unscaled zero-point energies. Vertical ones have none. An affinity is positive where the anion lies below the neutral.", "neutrals_whose_search_was_refined_in_PBE0-D3(BJ)_in_dft": ["dmae"]}, "checks_against_measurements": ["On 24 measured vertical ionisation energies of transition metals' compounds (d⁰ and d¹⁰ halides and oxides, metallocenes and two carbonyls), ωB97M-V is off by a mean of 0.22 eV (2.3%), which passes the limit of 5% that was set beforehand, as do its trends. It had no case like this one, so this counts as unchecked.", "On 23 measured adiabatic ionisation energies of transition metals' compounds (small oxides, carbonyls, Cp compounds and three monofluorides), ωB97M-V is off by a mean of 0.22 eV (2.9%), which passes the limit of 5% that was set beforehand, as do its trends. It had no case like this one, so this counts as unchecked.", "On 16 measured thresholds of dissociative ionisation (of halomethanes, three hydrides and three carbonyls), ωB97M-V is off by a mean of 0.25 eV (2.1%), which passes the limit of 3% that was set beforehand, as do its trends. It had no case like this one, so this counts as unchecked.", "Vertical affinities and the other thresholds have no check of their own."], "check_of_the_search": "120 of these molecules, of up to 25 atoms, were drawn at random and calculated again from other starts, with twice the search. Of 63 main-group ones, 59 kept their ionisation energies and adiabatic affinity within 0.05 eV (about 0.5% of an ionisation energy), and in 1 a value changed by over 0.2 eV or only one search found the ion. Of 57 with a transition metal, 54 kept their ionisation energies and adiabatic affinity within 0.05 eV (about 0.5% of an ionisation energy), and in none a value changed by over 0.2 eV or only one search found the ion.", "check_in_a_second_code": "Psi4 1.11 repeated ωB97M-V's single points for 56 small molecules drawn at random, from its own first guess and with no search for the electronic state. Of 99 adiabatic ionisation energies and affinities, 88 agree within 0.02 eV (about 0.2% of an ionisation energy, or 1% of an affinity), and 9 differ by over 0.1 eV. In 8 of those Psi4's total energies are the higher, as they would be if it stopped in a higher state. The median difference is 0.3 meV. ", "doubts": ["Some of these results are doubtful; see the notes after them."], "ionisation": {"vertical_ionisation_energy": {"eV": {"ωB97M-V": 5.42, "PBE0-D3(BJ)": 5.33, "r²SCAN-D4": 5.17, "B2GP-PLYP-D3(BJ)": 5.28}, "agreement": "They agree on its sign, and span 0.25 eV (5% of ωB97M-V's).", "of_which_eV": {"spin–orbit": 0.0}}, "adiabatic_ionisation_energy": {"eV": {"ωB97M-V": 4.75, "PBE0-D3(BJ)": 4.7, "r²SCAN-D4": 4.59, "B2GP-PLYP-D3(BJ)": 4.62}, "agreement": "They agree on its sign, and span 0.16 eV (3% of ωB97M-V's).", "of_which_eV": {"zero-point": 0.09, "spin–orbit": 0.0}}, "the_ion's_relaxation_from_the_neutral's_structure_in_ωB97M-V_eV": -0.76, "the_orbital_that_is_emptied_in_ωB97M-V": {"percent_on": {"Mo 4d": 68, "O 2p": 27}, "rms_radius_Å": 1.6, "without_that_electron_it_is_a": "quartet"}}, "attachment": {"notes": ["At the neutral's structure, Mo(dmae)2⁻ isn't bound in these calculations, so no vertical affinity is given.", "No form of Mo(dmae)2⁻ was found that holds its electron and lies less than 1 eV above Mo(dmae)2, in ωB97X-D3(BJ) and without zero-point energy."]}, "breaking": {"a_threshold_is": "The least energy that an electron has to bring, for two parts at rest in their lowest forms. An ion can appear later than that, since no barrier or rate of breaking is calculated, and attachment happens only at the molecule's resonances, which aren't calculated either. A negative threshold means that the step gives out energy. To break a bond into neutrals or an ion pair, an electron usually has to excite the molecule first, which can take several eV more than the energy given. Only the breaks that are listed were calculated, and another, such as one within a ligand or the loss of H2 or HX, may need less.", "breaks": [{"parts": [{"species": "Mo(dmae)", "name": "(2-dimethylaminoethoxo)molybdenum", "spins": {"Mo(dmae)": "sextet", "Mo(dmae)⁺": "quintet", "Mo(dmae)⁻": "quintet"}, "in_ωB97M-V_eV": {"adiabatic ionisation energy": 5.29, "adiabatic electron affinity, to Mo(dmae)⁻ (rearranged)": 0.5}, "notes": ["Mo(dmae)⁻ has 1 stretched or broken Mo–N bond (4.62 Å).", "In the search's def2-SVP, the lowest form with the neutral's bonds is a quintet 0.1 eV higher, which may not be a minimum."]}, {"species": "dmae", "name": "2-dimethylaminoethoxyl radical", "spins": {"dmae": "doublet", "dmae⁺": "singlet", "dmae⁻": "singlet"}, "in_ωB97M-V_eV": {"adiabatic ionisation energy, to dmae⁺ (rearranged)": 4.69, "adiabatic electron affinity": 1.74}, "notes": ["dmae⁺ has 1 stretched or broken C–H bond (2.31 Å) and 1 new N–H contact at a bonding distance (1.03 Å).", "In the search's def2-SVP, the lowest form with the neutral's bonds is a triplet 3.1 eV higher, which may not be a minimum."]}], "thresholds": [{"bond dissociation energy at 0 K": "Mo(dmae)2 → Mo(dmae) + dmae", "eV": {"ωB97M-V": 5.15, "PBE0-D3(BJ)": 4.86, "r²SCAN-D4": 4.63, "B2GP-PLYP-D3(BJ)": 5.4}, "agreement": "They agree on its sign, and span 0.77 eV (15% of ωB97M-V's).", "of_which_eV": {"zero-point": -0.13, "spin–orbit": 0.0}}, {"dissociative ionisation": "e⁻ + Mo(dmae)2 → Mo(dmae)⁺ + dmae + 2 e⁻", "eV": {"ωB97M-V": 10.44, "PBE0-D3(BJ)": 10.19, "r²SCAN-D4": 10.02, "B2GP-PLYP-D3(BJ)": 10.62}, "agreement": "They agree on its sign, and span 0.60 eV (6% of ωB97M-V's).", "of_which_eV": {"zero-point": -0.09, "spin–orbit": 0.0}, "dissociation_energy_of_Mo(dmae)2⁺_into_these_in_ωB97M-V_eV": 5.69}, {"dissociative ionisation": "e⁻ + Mo(dmae)2 → Mo(dmae) + dmae⁺ (rearranged) + 2 e⁻", "eV": {"ωB97M-V": 9.84, "PBE0-D3(BJ)": 9.76, "r²SCAN-D4": 9.69, "B2GP-PLYP-D3(BJ)": 9.95}, "agreement": "They agree on its sign, and span 0.26 eV (3% of ωB97M-V's).", "of_which_eV": {"zero-point": 0.0, "spin–orbit": 0.0}, "dissociation_energy_of_Mo(dmae)2⁺_into_these_in_ωB97M-V_eV": 5.09}, {"dissociative attachment": "e⁻ + Mo(dmae)2 → Mo(dmae)⁻ (rearranged) + dmae", "eV": {"ωB97M-V": 4.65, "PBE0-D3(BJ)": 4.63, "r²SCAN-D4": 4.4, "B2GP-PLYP-D3(BJ)": 5.09}, "agreement": "They agree on its sign, and span 0.69 eV (15% of ωB97M-V's).", "of_which_eV": {"zero-point": -0.18, "spin–orbit": -0.01}}, {"dissociative attachment": "e⁻ + Mo(dmae)2 → Mo(dmae) + dmae⁻", "eV": {"ωB97M-V": 3.42, "PBE0-D3(BJ)": 3.3, "r²SCAN-D4": 3.12, "B2GP-PLYP-D3(BJ)": 3.58}, "agreement": "They agree on its sign, and span 0.46 eV (13% of ωB97M-V's).", "of_which_eV": {"zero-point": -0.18, "spin–orbit": 0.0}}, {"ion pair": "e⁻ + Mo(dmae)2 → Mo(dmae)⁺ + dmae⁻ + e⁻", "eV": {"ωB97M-V": 8.7, "PBE0-D3(BJ)": 8.62, "r²SCAN-D4": 8.52, "B2GP-PLYP-D3(BJ)": 8.8}, "agreement": "They agree on its sign, and span 0.28 eV (3% of ωB97M-V's).", "of_which_eV": {"zero-point": -0.14, "spin–orbit": 0.0}}]}], "notes": ["In ωB97M-V the lowest dissociative ionisation here is e⁻ + Mo(dmae)2 → Mo(dmae) + dmae⁺ (rearranged) + 2 e⁻, at 9.84 eV. It's the lowest in the other methods too.", "Of the thresholds given, the lowest whose ion keeps its own bonds is e⁻ + Mo(dmae)2 → Mo(dmae)⁺ + dmae + 2 e⁻, at 10.44 eV.", "In ωB97M-V the lowest dissociative attachment here is e⁻ + Mo(dmae)2 → Mo(dmae) + dmae⁻, at 3.42 eV. It's the lowest in the other methods too."]}, "structures": [{"species": "Mo(dmae)2", "spin": "quintet", "⟨S²⟩_in_ωB97M-V": 6.01, "spins_relaxed": ["singlet", "triplet", "quintet"], "electronic_energies_of_other_low_spins_over_this_one_eV": {"triplet": {"ωB97M-V": 0.11, "PBE0-D3(BJ)": 0.32, "r²SCAN-D4": 0.24, "B2GP-PLYP-D3(BJ)": 0.13}, "singlet": {"ωB97M-V": 0.45, "PBE0-D3(BJ)": 0.69, "r²SCAN-D4": 0.64, "B2GP-PLYP-D3(BJ)": 0.62, "note": "This is a mixture of spins (⟨S²⟩ is 1.00 in ωB97M-V), so the pure singlet's gap may differ much."}}, "starts_relaxed": {"by the learned potential": 74, "by DFT": 5}, "in_ωB97X-D3(BJ)": {"parts": [{"part": "Mo", "count": 1, "Hirshfeld_charge_e": 0.37, "Hirshfeld_spin": 3.46}, {"part": "dmae", "count": 2, "distances_Å": {"Mo–O": 2.066, "Mo–N": 2.238}, "Hirshfeld_charge_e": -0.19, "Hirshfeld_spin": 0.27}], "angles_degrees": {"N–Mo–N": [178], "N–Mo–O": [80, 100], "O–Mo–O": [180]}, "zero_point_energy_eV": 7.926, "atoms_Å": "Mo 0.000 0.000 0.000; O 0.722 1.686 0.952; C 0.666 1.643 2.338; C -0.541 0.822 2.806; N -0.575 -0.488 2.107; C -1.906 -1.108 2.167; C 0.431 -1.417 2.644; H 1.594 1.214 2.781; H 0.567 2.657 2.780; H -0.555 0.672 3.904; H -1.458 1.358 2.519; H -2.186 -1.353 3.209; H -2.650 -0.415 1.750; H -1.904 -2.020 1.554; H 1.430 -0.968 2.574; H 0.417 -2.343 2.052; H 0.220 -1.657 3.704; O -0.731 -1.682 -0.953; C -0.369 -1.799 -2.288; C -0.230 -0.417 -2.936; N 0.628 0.460 -2.098; C 0.434 1.882 -2.414; C 2.051 0.111 -2.228; H -1.126 -2.363 -2.873; H 0.585 -2.361 -2.415; H -1.225 0.053 -2.969; H 0.166 -0.468 -3.970; H 1.013 2.488 -1.704; H -0.628 2.139 -2.299; H 0.751 2.108 -3.450; H 2.203 -0.944 -1.964; H 2.406 0.275 -3.263; H 2.638 0.736 -1.540"}}, {"species": "Mo(dmae)2⁺", "spin": "quartet", "⟨S²⟩_in_ωB97M-V": 3.76, "spins_relaxed": ["doublet", "quartet", "sextet"], "electronic_energies_of_other_low_spins_over_this_one_eV": {"doublet": {"ωB97M-V": 0.51, "PBE0-D3(BJ)": 0.61, "r²SCAN-D4": 0.57, "B2GP-PLYP-D3(BJ)": 0.58, "note": "This is a mixture of spins (⟨S²⟩ is 1.55 in ωB97M-V), so the pure doublet's gap may differ much."}}, "starts_relaxed": {"by the learned potential": 44, "by DFT": 7}, "in_ωB97X-D3(BJ)": {"parts": [{"part": "Mo", "count": 1, "Hirshfeld_charge_e": 0.67, "Hirshfeld_spin": 2.62}, {"part": "dmae", "count": 2, "distances_Å": {"Mo–O": 1.897, "Mo–N": 2.217}, "Hirshfeld_charge_e": 0.17, "Hirshfeld_spin": 0.19}], "angles_degrees": {"N–Mo–N": [173], "N–Mo–O": [81, 96], "O–Mo–O": [140]}, "zero_point_energy_eV": 8.012, "atoms_Å": "Mo 0.000 0.000 0.000; O 1.220 1.184 0.842; C 1.360 1.149 2.258; C 0.047 0.678 2.867; N -0.446 -0.509 2.112; C -1.880 -0.750 2.378; C 0.331 -1.723 2.459; H 2.202 0.490 2.530; H 1.604 2.160 2.620; H 0.142 0.443 3.942; H -0.708 1.471 2.755; H -2.047 -0.969 3.446; H -2.464 0.139 2.101; H -2.218 -1.607 1.779; H 1.396 -1.565 2.246; H -0.024 -2.563 1.849; H 0.210 -1.960 3.530; O -0.072 -1.776 -0.663; C 0.376 -2.044 -1.987; C 0.180 -0.793 -2.833; N 0.675 0.393 -2.076; C 0.145 1.648 -2.649; C 2.156 0.441 -2.069; H -0.210 -2.878 -2.404; H 1.432 -2.364 -1.962; H -0.896 -0.640 -3.007; H 0.680 -0.865 -3.814; H 0.499 2.496 -2.047; H -0.954 1.628 -2.636; H 0.487 1.777 -3.689; H 2.563 -0.478 -1.626; H 2.539 0.543 -3.098; H 2.485 1.294 -1.462"}}], "notes_on_the_results": {"doubts": ["The triplet of Mo(dmae)2 lies too close to its quintet to be sure of its spin.", "The methods disagree on the spin of Mo(dmae)⁻: the septet is lower in PBE0-D3(BJ) and r²SCAN-D4, by up to 0.11 eV. The relaxed Mo(dmae)⁻ is taken as the quintet in every method."]}, "run_times": ["search over shapes, conformers and spins, with the learned potential OrbMol-v2, 2 runs (17 to 33 atoms): 59 to 135 s each on 4 vCPUs (AMD EPYC, Intel Xeon).", "ωB97X-D3(BJ) relaxations of a neutral species, with its vibrations, and its single points in four functionals and with spin–orbit coupling, and its ions at that structure, its Hartree–Fock orbitals and its dipole in small fields, in PySCF (33 atoms): 9,846 s on 16 vCPUs (AMD EPYC).", "search over the ions' shapes, conformers and spins, with the learned potential OrbMol-v2, 3 runs (16 to 33 atoms): 98 to 369 s each on 4 vCPUs (AMD EPYC).", "ωB97X-D3(BJ) relaxations of a cation, with its vibrations, and its single points in four functionals and with spin–orbit coupling, in PySCF (33 atoms): 4,199 s on 16 vCPUs (AMD EPYC).", "ωB97X-D3(BJ) relaxations of an anion, in PySCF (33 atoms): 4,428 s on 16 vCPUs (AMD EPYC).", "ωB97X-D3(BJ) relaxations of a neutral species, with its vibrations, and its single points in four functionals and with spin–orbit coupling, and its ions at that structure, its Hartree–Fock orbitals and its dipole in small fields, in PySCF, 2 runs (16 to 17 atoms): 694 to 1,740 s each on 8 vCPUs (AMD EPYC).", "ωB97X-D3(BJ) relaxations of a cation, with its vibrations, and its single points in four functionals and with spin–orbit coupling, in PySCF, 2 runs (16 to 17 atoms): 469 to 1,336 s each on 8 vCPUs (AMD EPYC, Intel Xeon).", "ωB97X-D3(BJ) relaxations of an anion, with its vibrations, and its single points in four functionals and with spin–orbit coupling, in PySCF, 2 runs (16 to 17 atoms): 386 to 1,756 s each on 8 vCPUs (AMD EPYC).", "ωB97X-D3(BJ) relaxations of a cation, with a single point in ωB97M-V, in PySCF (16 atoms): 28 s on 4 vCPUs (AMD EPYC)."]}